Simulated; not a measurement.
{"step": "CH2C* → CHC* + H*", "face": "Ti₅Si₃(0001)", "about": "Part of a network of reactions for the thermal atomic layer deposition of Ti5Si3 on itself. The slab was cut from the crystal at rev-vdW-DF2's lattice (a = 7.444, c = 5.105 Å), and is 7.7 Å thick, with its lowest 53% of atoms held and Si and Ti outermost. In rev-vdW-DF2 it had the lowest surface energy of 13 endings of 3 low-index faces that aren't polar, each in its smallest cell, at chemical potentials midway between those of the film's equilibria with its two neighbouring solids. It's a magnet in rev-vdW-DF2, with up to 0.3 μB on an atom, and the learned potentials that proposed its structures take no spin. In rev-vdW-DF2's tests of this slab with Cl, CO and an adatom, a finer k-mesh than the energies' moved an energy of adsorption by up to 0.005 eV (0.2%), and more held layers by 0.08 eV (3.8%), where the percentages are of those energies' mean size. The moments lie in the slab's held underside, and the calculated crystal has none. They vary by a few μB a cell with the method and the k-mesh, at little cost in energy. r²SCAN+rVV10 would make the clean slab a stronger magnet, and 10 meV an atom lower than without spin, but that state isn't used.", "method": "Plane-wave PAW DFT in our DFT code. rev-vdW-DF2 made the structures and vibrations, from starts that learned potentials proposed, and r²SCAN+rVV10, optB88-vdW and RPBE are single points on those structures. optB88-vdW is close kin to rev-vdW-DF2, so their agreement shows little, and RPBE has no dispersion, so it binds large fragments too weakly. A star marks what is adsorbed. Each fragment is alone in its cell on a clean face, where a film that grows is crowded and rough. Energies are electronic, with no zero-point energy unless they say so. The slab is Ti54Si36, with its lowest 48 atoms held, in a cell of 1.44 nm² by 22.5 Å, with a dipole correction. Its k-mesh is 2×2 shifted for structures and 3×3 shifted for energies, which are extrapolated from a Gaussian smearing of 0.2 eV. Each energy had a search for lower electronic states. rev-vdW-DF2's also tested for a magnet, and the other methods have spin only where it found one. Wavenumbers are with the slab held still, so by the reduced mass the stretch of a bond to one of its atoms is too low, by up to about half where that atom is much the lighter. Reactants and products are each at their lowest found, and apart, from runs that aren't among those timed here. Atoms count as bonded within 1.22 times the sum of their covalent radii plus 0.1 Å, and hollows of different stacking aren't told apart.", "search": "The learned potential PET-MAD began 18 scans and 40 guesses with the bonds half made, and refined the lowest, which it also tried at 24 other places. Another learned potential climbed from 32 copies of the lowest tops. DFT tried 3 of the lowest paths, and a lower one may exist. Moves between sites and conformers are taken to be faster than the step. One calculator jumped between all these structures, which is the likely cause of any warning on its trajectory's energy.", "known_errors": ["Against 15 barriers of small molecules on Ru, Rh, Ir and NiAl, derived from measurements (three are those of functionals that match molecular beams, one of them RPBE), the mean absolute error was 0.41 eV (46% of the mean size) in rev-vdW-DF2, 0.50 (55%) in r²SCAN+rVV10, 0.35 (39%) in optB88-vdW and 0.16 (18%) in RPBE. On average rev-vdW-DF2 put the 7 from the gas 0.56 eV (77%) too low, the 5 splittings on the surface 0.29 eV (31%) too low and the 3 recombinations 0.28 eV (22%) too high. In rev-vdW-DF2, 29 differences between them of over 0.2 eV (0.87 on average) were 58% off, and 86% had the right sign. So rev-vdW-DF2 missed our pass mark (0.2 eV and 25%, with differences under 50% off and 85% right in sign). RPBE met it. Trends between faces are barely tested. No measured case had a halogen, a precursor or a large ligand, or was on Mo or a silicide.", "A random 162 steps were searched again on PET-MAD alone, about three times as hard and from another seed. In rev-vdW-DF2 its top was over 0.1 eV lower (about 14% of a typical barrier) in 24, and that much higher in 11. Only 10 of the lower ones were converged saddles that lead to the products, and those were at most 0.5 eV lower.", "As a test of the program alone, VASP made r²SCAN+rVV10 single points on the same structures for 1099 steps of smaller fragments without spin. Its barriers differed from our DFT code's by a mean 0.004 eV (0.6% of their mean size), and by at most 0.03."], "outcome": "The top is a saddle that was converged on DFT's forces, with a negative curvature along its mode. DFT relaxations from its two sides gave the structures before and after it. Those could stop at 0.05 eV/Å, so either may be a shelf and no true minimum.", "top_above_the_reactants_eV": {"rev-vdW-DF2": 0.53, "r²SCAN+rVV10": 0.5, "optB88-vdW": 0.48, "RPBE": 0.09, "range": "0.44 eV, 110% of their mean size (0.05 eV without RPBE)"}, "reaction_energy_eV": {"rev-vdW-DF2": -1.54, "r²SCAN+rVV10": -1.7, "optB88-vdW": -1.61, "RPBE": -1.95, "range": "0.41 eV, 24% of their mean size (0.16 eV without RPBE)", "signs": "agree"}, "rates": {"about": "By transition-state theory, at kT/h over the highest in free energy of the top and the two sides, with no tunnelling, diffusion or count of equivalent paths. Where two fragments meet, a constant is per site, and is to be multiplied by both coverages. The adsorbate's atoms vibrate harmonically on a rigid slab, with imaginary modes and those under 50 cm⁻¹ raised to that, which understates the entropy of what is loosely bound.", "°C": [200, 300, 400], "forward": {"rev-vdW-DF2_zero_point_change_to_the_top_eV": -0.07, "rev-vdW-DF2_prefactor_over_the_top_at_300_°C_per_s": "7.9e+12", "log10_rate_constant_per_s": {"rev-vdW-DF2": [8.0, 8.9, 9.5], "r²SCAN+rVV10": [8.3, 9.1, 9.7], "optB88-vdW": [8.5, 9.3, 9.9], "RPBE": [12.7, 12.8, 12.8], "range": [4.7, 3.9, 3.3], "range_without_RPBE": [0.5, 0.4, 0.4]}}, "backward": {"rev-vdW-DF2_zero_point_change_to_the_top_eV": -0.04, "rev-vdW-DF2_prefactor_over_the_top_at_300_°C_per_s": "1.2e+13", "log10_rate_constant_per_s": {"rev-vdW-DF2": [-8.5, -4.7, -2.0], "r²SCAN+rVV10": [-10.0, -5.9, -3.0], "optB88-vdW": [-8.8, -5.0, -2.2], "RPBE": [-8.3, -4.5, -1.8], "range": [1.7, 1.4, 1.2], "range_without_RPBE": [1.5, 1.2, 1.0]}}}, "in_rev-vdW-DF2": {"apart": {"CH2C*": "C to 6 Ti; C to 3 Ti; H to 1 Ti (×2)", "CHC*": "C to 3 Ti; C to 1 Si and 2 Ti", "H*": "H to 3 Ti"}, "along_the_path": {"before": {"eV_against_the_top_on_the_structures_mesh": -0.02, "parting_C2–H4_Å": 1.25, "bonded": "C to 1 Si and 2 Ti; C to 3 Ti; H to 2 Ti"}, "top": {"eV_against_the_top_on_the_structures_mesh": 0.0, "parting_C2–H4_Å": 1.45, "bonded": "C to 1 Si and 2 Ti; C to 3 Ti; H to 2 Ti"}, "after": {"eV_against_the_top_on_the_structures_mesh": -0.16, "parting_C2–H4_Å": 2.08, "bonded": "C to 1 Si and 2 Ti; C to 3 Ti; H to 1 Si and 2 Ti"}}, "at_the_top": {"bonds_to_the_slab_Å": {"C1–Si(s)": [1.82], "C1–Ti(s)": [2.09, 2.09], "C2–Ti(s)": [2.29, 2.3, 2.37], "H4–Ti(s)": [1.92, 1.97]}, "own_bonds_Å": {"C1–C2": 1.39, "C2–H3": 1.1}, "bader_charge_e": -2.0, "bader_charges_e": {"C1": -1.32, "C2": -0.52, "H3": 0.06, "H4": -0.23}, "work_function_eV": {"clean": 4.54, "with_it": 4.44}, "d_band_centre_of_the_bonded_atoms_when_clean_eV": 0.95, "moment_of_the_cell_μB": {"clean": 2.07, "with_it": 1.25}, "largest_move_of_a_slab_atom_Å": 0.23, "wavenumbers_cm-1": "643i 316 359 415 480 494 790 963 1116 1301 1372 2922", "structure_Å": "C1 0.00 0.00 1.06; C2 -1.17 0.72 1.26; H3 -1.52 0.98 2.27; H4 -2.36 -0.02 0.89; Ti(s) -1.24 -1.20 -0.12; Ti(s) 0.38 1.65 -0.17; Si(s) 1.33 -0.77 0.08; Ti(s) -2.69 1.57 -0.23"}}, "doubts": ["Some of these results are doubtful; see the notes after them."], "notes_on_the_results": {"doubts": ["CH2C* has no spin in r²SCAN+rVV10, which would make the slab a stronger magnet. Its energy includes rev-vdW-DF2's change with spin less the clean slab's, of -0.01 eV.", "CH2C* had the program's warning on its electronic state: changed order, unconfirmed state.", "CH2C* has an atom of C sunk below the slab's outer ones, and lies 0.22 eV in rev-vdW-DF2 under its lowest pose without that. Sites under a face weren't sought, so another face's or fragment's may have been missed.", "CHC* has no spin in r²SCAN+rVV10, which would make the slab a stronger magnet. Its energy includes rev-vdW-DF2's change with spin less the clean slab's, of -0.01 eV.", "CHC* had the program's warning on its electronic state: unconfirmed state.", "H* has no spin in r²SCAN+rVV10, which would make the slab a stronger magnet. Its energy includes rev-vdW-DF2's change with spin less the clean slab's, of -0.03 eV.", "H* had the program's warning on its electronic state: changed order, unconfirmed state.", "The top has no spin in r²SCAN+rVV10, which would make the slab a stronger magnet. Its energy includes rev-vdW-DF2's change with spin less the clean slab's, of -0.03 eV.", "The top had the program's warning on its electronic state: unconfirmed state."]}, "run_times": ["a search for a fragment's poses with the learned potential PET-MAD (94 atoms): 262 s on 16 vCPUs (Intel Xeon).", "a search for a step's saddles with the learned potential PET-MAD (94 atoms): 561 s on 16 vCPUs (Intel Xeon).", "rev-vdW-DF2 search for a saddle and its ends in our DFT code, with the learned potential PET-MAD choosing the steps (94 atoms): 1,819 s on 16 vCPUs (AMD EPYC).", "rev-vdW-DF2 relaxation of a slab in our DFT code (90 atoms): 360 s on 16 vCPUs (AMD EPYC).", "rev-vdW-DF2 single point on a slab in our DFT code, with a search for lower electronic states, 5 runs (90 to 94 atoms): 106 to 5,110 s each on 16 vCPUs (AMD EPYC, Intel Xeon).", "r²SCAN+rVV10 single point on a slab in our DFT code, with a search for lower electronic states, 2 runs (90 to 94 atoms): 187 to 220 s each on 16 vCPUs (AMD EPYC).", "optB88-vdW single point on a slab in our DFT code, with a search for lower electronic states, 2 runs (90 to 94 atoms): 1,130 to 1,603 s each on 16 vCPUs (AMD EPYC, Intel Xeon).", "RPBE single point on a slab in our DFT code, with a search for lower electronic states, 2 runs (90 to 94 atoms): 799 to 860 s each on 16 vCPUs (AMD EPYC).", "searches for saddles and their ends with a learned potential, and not DFT (94 atoms): 21 s on one shared H100.", "rev-vdW-DF2 force constants of an adsorbate by finite differences in our DFT code (94 atoms): 1,582 s on 16 vCPUs (Intel Xeon)."]}